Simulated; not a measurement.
{"material": "amorphous SiO₂/largely crystalline HfO₂ with an oxide layer of 75% Ac and 25% Pb", "family": "dipole layers between amorphous silica and largely crystalline hafnia", "design": {"dopant": "Pb", "codopant": "Ac", "share": 75}, "added_cations_1e14_per_cm2": {"Ac": 5.44, "Pb": 1.81}, "method": "Learned potentials made this structure. NEP89 quenched the two films, and PET-MAD relaxed them, and then, with every mass set to 25 u, melted the middle of the stack at 5000 K, held it at 3200 K for 4.5 ps, cooled it to 1400 K in 9 ps and then to 100 K, and relaxed it. r²SCAN at 500 eV (PAW, Γ point, dipole correction) then relaxed it for up to 12 steps, towards 0.12 eV/Å. Atoms tagged 0 stayed where the potentials put them, and those tagged 2 moved as one body. The undoped stacks' and crystalline oxides' values were calculated beforehand in the DFT code, with the same PAW files. A threshold shift is the vacuum step of a blank, which is the same stack with a layer of HfO₂, less this stack's.", "check_against_measurements": "This method missed its check: for six elements, differences between mean shifts were 0.32 V off, where 0.25 was allowed and predicting no change gives 0.44. That supports a large change's direction, and not its size. The other quantities are unchecked. No measured shift was compared for Ac. No measured shift was compared for Pb.", "limits": "There is no silicon channel, gate metal or fixed charge, and the layer was put at the interface by hand. The potentials have no explicit long-range electrostatics. PET-MAD's energies favour large dipoles more than r²SCAN's do, so it probably exaggerates differences between layers. The slab's free faces can set its gap. The melt's height is fixed by an assumed volume for each oxide, which the added thickness mostly repeats.", "note": "This is one small glass. Its step scatters from glass to glass by 0.6 to 1.2 V, depending on the layer, so only the mean of many is a prediction. A state's shares are as the DFT code divides it among the atoms, and another division would give other shares.", "zero_of_the_shifts": "The blank only adds HfO₂ to HfO₂, which should shift nothing, yet its vacuum step lies 0.26 ± 0.05 V from that of the stack with no layer, for an unknown cause. So the zero of these shifts is unsure by about that much, and those from the blank were mostly more negative than the measured ones.", "threshold_shift_of_all_cells_V": {"mean": -0.815, "standard_error": 0.072, "cells": 127, "mean_from_the_stack_with_no_layer": -0.549}, "r2SCAN": {"vacuum_step_hafnia_less_silica_eV": -1.129, "slab_gap_eV": 3.445, "highest_filled_state_shares": {"O": 0.89, "Si": 0.0, "Hf": 0.01, "Ac": 0.09, "Pb": 0.01}, "lowest_empty_state_shares": {"O": 0.39, "Si": 0.0, "Hf": 0.61, "Ac": 0.0, "Pb": 0.0}, "threshold_shift_V": 0.355, "largest_force_left_eV_per_angstrom": 0.052, "dopants": {"Ac": {"effective_coordination_number": 5.7, "oxygen_bond_angstrom": 2.529, "share_of_its_oxygens_on_Si": 0.27, "share_of_its_oxygens_on_Hf": 0.69}, "Pb": {"effective_coordination_number": 2.62, "oxygen_bond_angstrom": 2.25, "share_of_its_oxygens_on_Si": 0.67, "share_of_its_oxygens_on_Hf": 0.5}}, "Si_O_Si_bridges": 42, "oxygens_on_one_Si": 12, "O_O_bonds": 0}, "structure_from_the_learned_potentials": {"cell_angstrom": [10.5, 10.5, 30.0], "elements": "O O O O O O Si O O O O Si O Si O O O O O O Si Si O O O Si O O Si Si O O Si O O O Si Si O O O Si O Si O Si O O O O O Si Si Si O O Si Si O Si O Si O Si O O O Si O O O Si O O O Hf O O O Hf Hf Hf O O O Hf Hf O O O O O O O O O O O Hf O O Hf O Hf O Hf O O Hf Hf O O Hf O O Hf Hf Hf O O O O O Hf Hf Hf O O O O O O Hf O O O Hf Hf O O Hf Hf O O Ac O O O Ac Pb Ac O O O Ac Ac O Pb O O Ac O O", "tags": "1000110101101101010001000110101111010011010010111001100011011011001000101211222212112122121222211111122121122121211221122221211112122112111222121111111111111111111", "positions_angstrom": [[2.513, 4.354, 11.681], [0.661, 9.747, 8.264], [6.392, 0.08, 5.999], [7.056, 6.276, 7.888], [8.915, 1.161, 11.772], [6.636, 4.56, 9.9], [3.548, 4.322, 8.51], [0.39, 0.645, 13.193], [1.014, 5.761, 5.641], [2.134, 8.749, 10.353], [1.383, 4.932, 16.913], [2.032, 4.522, 5.94], [3.452, 6.922, 11.724], [6.367, 9.378, 10.031], [0.21, 8.219, 6.146], [8.49, 2.112, 9.531], [8.786, 9.761, 6.988], [3.678, 5.439, 9.645], [6.623, 9.384, 8.413], [3.448, 2.837, 9.158], [7.683, 5.137, 8.819], [3.504, 8.507, 11.27], [4.848, 4.446, 7.541], [6.923, 8.059, 6.063], [3.56, 4.6, 5.288], [10.38, 5.638, 9.464], [5.035, 4.758, 11.908], [0.083, 6.417, 8.052], [1.627, 10.065, 9.539], [8.781, 2.547, 8.013], [7.401, 8.55, 11.016], [0.343, 2.956, 11.807], [8.9, 7.903, 15.092], [9.639, 8.005, 18.392], [0.452, 0.403, 5.885], [3.322, 3.176, 16.377], [10.4, 6.648, 6.442], [6.131, 1.59, 6.566], [0.573, 4.115, 9.465], [7.244, 9.969, 13.348], [1.228, 3.154, 5.491], [2.776, 4.228, 17.506], [7.602, 1.926, 7.125], [0.953, 1.858, 6.452], [0.493, 5.818, 11.037], [5.069, 4.354, 5.934], [8.817, 5.79, 9.782], [4.859, 8.884, 10.422], [6.782, 2.678, 11.615], [2.431, 1.623, 7.061], [10.278, 2.245, 7.506], [0.062, 1.304, 11.785], [7.66, 1.583, 10.817], [3.51, 1.493, 8.253], [5.62, 2.829, 5.614], [5.017, 1.381, 7.72], [7.29, 8.499, 12.673], [6.562, 4.3, 11.528], [8.871, 6.285, 5.956], [3.705, 5.397, 11.263], [0.815, 0.603, 10.52], [7.275, 6.494, 6.297], [8.548, 7.711, 13.466], [1.038, 4.22, 11.042], [2.263, 4.556, 7.552], [8.531, 4.134, 7.881], [6.6, 0.43, 10.469], [10.399, 9.663, 6.818], [6.222, 5.468, 5.542], [3.064, 0.186, 9.063], [3.353, 8.759, 20.286], [7.186, 9.444, 6.878], [4.471, 0.7, 16.859], [4.124, 10.313, 24.7], [4.831, 6.702, 20.681], [9.62, 8.024, 20.527], [9.36, 2.667, 22.698], [7.62, 7.873, 24.654], [7.626, 10.316, 24.703], [5.871, 3.914, 24.282], [5.354, 4.929, 19.651], [7.623, 1.256, 23.177], [10.187, 6.912, 15.296], [2.05, 6.974, 18.671], [4.122, 2.62, 24.65], [1.902, 3.29, 20.65], [4.126, 6.5, 23.176], [9.373, 0.136, 22.889], [0.208, 4.15, 20.731], [4.121, 5.064, 24.708], [7.855, 1.042, 17.011], [2.366, 2.66, 22.697], [0.626, 5.06, 24.712], [9.368, 7.914, 22.697], [5.875, 0.137, 22.885], [2.114, 3.158, 18.604], [6.196, 7.941, 18.483], [9.089, 3.62, 15.519], [2.627, 6.85, 20.488], [7.841, 6.878, 20.275], [5.258, 2.887, 19.222], [5.876, 9.166, 24.275], [5.869, 2.664, 22.694], [0.595, 6.933, 17.283], [7.621, 5.065, 24.712], [8.797, 3.423, 20.726], [6.619, 5.133, 18.059], [0.616, 2.618, 24.653], [9.37, 3.915, 24.287], [6.289, 8.442, 20.392], [5.875, 5.385, 22.892], [0.913, 1.471, 20.999], [7.623, 6.504, 23.182], [0.469, 9.464, 20.362], [3.818, 1.297, 21.099], [2.377, 9.162, 24.275], [0.627, 6.498, 23.18], [5.748, 1.555, 20.528], [0.668, 6.749, 21.101], [2.382, 7.909, 22.69], [7.616, 2.622, 24.655], [4.13, 7.871, 24.648], [9.374, 5.388, 22.9], [2.219, 10.404, 20.46], [4.123, 1.251, 23.175], [10.115, 3.639, 17.185], [8.1, 9.38, 20.475], [7.084, 4.329, 20.664], [2.29, 0.215, 18.519], [0.632, 7.868, 24.647], [2.486, 0.362, 15.158], [2.375, 5.382, 22.89], [9.374, 9.167, 24.28], [0.405, 1.768, 16.851], [7.758, 1.605, 20.981], [0.624, 10.309, 24.706], [7.807, 6.688, 18.072], [2.476, 1.365, 16.837], [1.734, 8.296, 16.414], [2.371, 0.134, 22.886], [0.622, 1.25, 23.18], [2.372, 3.914, 24.282], [4.686, 8.453, 15.497], [5.876, 7.913, 22.69], [4.919, 10.46, 14.211], [5.918, 7.769, 13.06], [5.695, 10.282, 19.752], [9.443, 9.394, 15.347], [6.015, 2.609, 16.826], [9.472, 5.037, 13.621], [1.346, 9.12, 14.206], [7.552, 5.0, 12.555], [3.281, 4.792, 20.52], [3.998, 5.139, 17.978], [8.614, 1.119, 14.66], [3.911, 8.838, 17.674], [7.686, 7.34, 16.036], [5.568, 6.588, 14.832], [6.335, 1.803, 14.696], [9.142, 2.871, 18.818], [9.277, 0.368, 18.648], [9.486, 5.531, 17.754], [3.3, 9.375, 12.607]]}, "structure_after_r2SCAN": {"cell_angstrom": [10.5, 10.5, 30.0], "elements": "O O O O O O Si O O O O Si O Si O O O O O O Si Si O O O Si O O Si Si O O Si O O O Si Si O O O Si O Si O Si O O O O O Si Si Si O O Si Si O Si O Si O Si O O O Si O O O Si O O O Hf O O O Hf Hf Hf O O O Hf Hf O O O O O O O O O O O Hf O O Hf O Hf O Hf O O Hf Hf O O Hf O O Hf Hf Hf O O O O O Hf Hf Hf O O O O O O Hf O O O Hf Hf O O Hf Hf O O Ac O O O Ac Pb Ac O O O Ac Ac O Pb O O Ac O O", "tags": "1000110101101101010001000110101111010011010010111001100011011011001000101211222212112122121222211111122121122121211221122221211112122112111222121111111111111111111", "positions_angstrom": [[2.496, 4.338, 11.652], [0.661, 9.747, 8.264], [6.392, 0.08, 5.999], [7.056, 6.276, 7.888], [8.904, 1.11, 11.7], [6.625, 4.566, 9.88], [3.548, 4.322, 8.51], [0.373, 0.646, 13.134], [1.014, 5.761, 5.641], [2.143, 8.688, 10.269], [1.41, 5.035, 16.667], [2.032, 4.522, 5.94], [3.435, 6.908, 11.714], [6.362, 9.37, 10.018], [0.21, 8.219, 6.146], [8.486, 2.097, 9.512], [8.786, 9.761, 6.988], [3.663, 5.447, 9.632], [6.623, 9.384, 8.413], [3.448, 2.837, 9.158], [7.683, 5.137, 8.819], [3.511, 8.478, 11.207], [4.848, 4.446, 7.541], [6.923, 8.059, 6.063], [3.56, 4.6, 5.288], [10.372, 5.641, 9.461], [5.015, 4.718, 11.875], [0.083, 6.417, 8.052], [1.639, 10.041, 9.527], [8.781, 2.547, 8.013], [7.447, 8.585, 10.958], [0.314, 2.942, 11.751], [8.908, 7.98, 15.023], [9.658, 8.062, 18.24], [0.452, 0.403, 5.885], [3.32, 3.299, 16.107], [10.4, 6.648, 6.442], [6.131, 1.59, 6.566], [0.548, 4.114, 9.443], [7.174, 9.959, 13.289], [1.228, 3.154, 5.491], [2.803, 4.336, 17.259], [7.602, 1.926, 7.125], [0.953, 1.858, 6.452], [0.503, 5.828, 11.011], [5.069, 4.354, 5.934], [8.812, 5.8, 9.777], [4.865, 8.814, 10.344], [6.788, 2.682, 11.559], [2.431, 1.623, 7.061], [10.278, 2.245, 7.506], [0.048, 1.292, 11.73], [7.636, 1.565, 10.783], [3.51, 1.493, 8.253], [5.62, 2.829, 5.614], [5.017, 1.381, 7.72], [7.28, 8.499, 12.614], [6.555, 4.297, 11.513], [8.871, 6.285, 5.956], [3.694, 5.386, 11.252], [0.823, 0.586, 10.484], [7.275, 6.494, 6.297], [8.587, 7.789, 13.394], [1.019, 4.215, 11.022], [2.263, 4.556, 7.552], [8.531, 4.134, 7.881], [6.544, 0.438, 10.432], [10.399, 9.663, 6.818], [6.222, 5.468, 5.542], [3.064, 0.186, 9.063], [3.35, 8.841, 20.054], [7.186, 9.444, 6.878], [4.479, 0.83, 16.64], [4.204, 10.484, 24.493], [4.82, 6.775, 20.609], [9.651, 8.172, 20.349], [9.44, 2.838, 22.492], [7.7, 8.044, 24.448], [7.706, 10.487, 24.496], [5.952, 4.085, 24.076], [5.374, 5.01, 19.46], [7.703, 1.427, 22.971], [10.2, 6.978, 15.181], [2.096, 6.974, 18.496], [4.202, 2.792, 24.443], [1.947, 3.381, 20.404], [4.206, 6.672, 22.97], [9.453, 0.308, 22.682], [0.275, 4.263, 20.508], [4.201, 5.235, 24.501], [7.817, 1.192, 16.822], [2.446, 2.831, 22.491], [0.707, 5.231, 24.506], [9.448, 8.085, 22.49], [5.955, 0.309, 22.679], [2.131, 3.266, 18.352], [6.18, 7.918, 18.374], [9.055, 3.732, 15.395], [2.666, 6.926, 20.304], [7.883, 6.986, 20.2], [5.288, 2.99, 19.03], [5.956, 9.337, 24.068], [5.949, 2.835, 22.488], [0.629, 6.993, 17.154], [7.702, 5.236, 24.505], [8.86, 3.484, 20.478], [6.656, 5.201, 17.876], [0.697, 2.789, 24.446], [9.45, 4.086, 24.08], [6.337, 8.542, 20.235], [5.955, 5.556, 22.686], [0.989, 1.59, 20.826], [7.703, 6.675, 22.976], [0.497, 9.607, 20.159], [3.889, 1.416, 20.898], [2.457, 9.334, 24.069], [0.707, 6.669, 22.973], [5.813, 1.618, 20.283], [0.716, 6.9, 20.921], [2.462, 8.081, 22.484], [7.696, 2.793, 24.449], [4.21, 8.042, 24.441], [9.455, 5.559, 22.694], [2.258, 10.502, 20.263], [4.203, 1.423, 22.968], [10.159, 3.718, 17.011], [8.125, 9.502, 20.241], [7.164, 4.423, 20.411], [2.293, 0.357, 18.339], [0.712, 8.04, 24.44], [2.467, 0.414, 15.009], [2.455, 5.553, 22.683], [9.454, 9.338, 24.074], [0.419, 1.858, 16.606], [7.788, 1.727, 20.833], [0.705, 10.48, 24.499], [7.843, 6.738, 17.956], [2.52, 1.48, 16.629], [1.719, 8.397, 16.329], [2.451, 0.305, 22.68], [0.702, 1.421, 22.973], [2.453, 4.085, 24.076], [4.648, 8.493, 15.288], [5.956, 8.084, 22.484], [4.876, 10.624, 14.09], [5.966, 7.643, 12.896], [5.69, 10.341, 19.544], [9.429, 9.465, 15.361], [6.028, 2.856, 16.573], [9.47, 5.108, 13.571], [1.346, 9.109, 14.091], [7.542, 5.003, 12.528], [3.327, 4.854, 20.299], [4.047, 5.21, 17.752], [8.593, 1.203, 14.508], [3.96, 8.966, 17.496], [7.698, 7.383, 15.944], [5.542, 6.629, 14.743], [6.334, 1.979, 14.461], [9.244, 2.883, 18.618], [9.449, 0.361, 18.198], [9.523, 5.577, 17.653], [3.305, 9.416, 12.48]]}, "run_times": ["melt and quench of 2 cells with the learned potential PET-MAD, 64 runs (163 atoms): 2,033 to 6,212 s each on 4 vCPUs (AMD EPYC, Intel Xeon).", "r²SCAN relaxation, 128 runs (163 atoms): 341 to 1,994 s each on 16 vCPUs (AMD EPYC, Intel Xeon).", "HSE06 single point, 4 runs (163 atoms): 802 to 1,280 s each on 16 vCPUs (AMD EPYC, Intel Xeon)."]}